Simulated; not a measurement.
{"formula": "Bi3SbS6", "space_group": "P2_1/m", "property": "surface energy and band edges", "of": {"face": "(1 0 -1)", "termination": "S, with Bi at 0.48 Å beneath it as cut"}, "method": {"name": "r²SCAN+rVV10 on a slab, with HSE06 for the band edges that are marked so", "program": "dft", "known_error": "In our tests on ten faces, ionisation energies were on average 0.4 eV off in HSE06 and 0.8 in r²SCAN, and up to 1.1 and 1.7 too low (MgO), and seven faces' affinities 0.3 and 0.4 eV off on average, and up to 0.9 and 1.2; the surface energy is untested."}, "notes": ["Layers, chains or molecules can stay where the learned potential left them, with forces under the limit, so the outer atoms' moves are unsure.", "The cut breaks 3.6 Bi–S (2.78 Å) bonds per nm², for the two new faces together.", "The slab is bare and stoichiometric. A learned potential (PET-OMat) chose its cut and starting positions, from which r²SCAN+rVV10 relaxed it, with its middle held. A reconstruction may have been missed.", "The remaining notes are on the crystal's structure and ground state.", "Without spin–orbit coupling, the gap in r²SCAN+rVV10 of a compound of Pb, Bi or Po can be far wider than the real one, as it is in PbTe and Bi₂Te₃.", "With spin–orbit coupling a gap in r²SCAN+rVV10 is usually too narrow, so it needn't be nearer the real one than the gap without."], "structure": {"cell": {"a": 11.704, "b": 3.963, "c": 11.736, "beta": 107.53}, "sites": [["Bi", "2e", 0.0379, 0.25, 0.335], ["Bi", "2e", 0.4245, 0.25, 0.8485], ["Bi", "2e", 0.6555, 0.25, 0.571], ["Sb", "2e", 0.8138, 0.25, 0.0152], ["S", "2e", 0.0436, 0.25, 0.8898], ["S", "2e", 0.2293, 0.25, 0.2636], ["S", "2e", 0.3933, 0.25, 0.0678], ["S", "2e", 0.4298, 0.25, 0.6042], ["S", "2e", 0.7494, 0.25, 0.2005], ["S", "2e", 0.8746, 0.25, 0.5114]], "relaxed_in": "r²SCAN+rVV10", "starting_structure": "a calculated one from the Alexandria database", "slab": {"atoms": 60, "thickness_A": 28.4, "surface_cell": {"a": 3.96, "b": 13.85, "gamma": 90.0}}}, "values": {"surface_energy_J_per_m2": 0.34, "ionisation_energy_eV": 5.67, "electron_affinity_eV": 4.47, "ionisation_energy_hse06_eV": 5.87, "electron_affinity_hse06_eV": 4.34, "gap_at_face_eV": 1.2, "tensile_surface_stress_averaged_over_directions_N_per_m": 0.0, "outer_atoms_move_out_from_slab_middle_A": {"S": 0.0}}, "ground_state": {"method": "r²SCAN+rVV10", "program": "dft", "energy_above_hull_meV_per_atom": 32, "magnetic_order": "none"}, "notes_on_the_results": {"notes": ["The values leave out spin–orbit coupling, which takes the crystal's gap from 1.20 to 0.90 eV, and can move both band edges."]}, "run_times": {"this_property": ["The learned potential PET-OMat, first guess at the structure, which DFT may not use (20 atoms): 9 s on 4 vCPUs (Intel Xeon).", "The learned potential PET-OMat, screening and relaxations of candidate slabs, 3 runs (at most 128 atoms): from 45 s (1 face) to 8.3 min (13 faces) on 16 vCPUs, summing to 10 min.", "r²SCAN+rVV10 relaxation in a fixed cell (40 atoms, 5 k-points, cell with vacuum, 6 steps): 46 s on 4 vCPUs (AMD EPYC 9R45).", "r²SCAN+rVV10 relaxation in a fixed cell, 5 runs (cell with vacuum): from 35 s (40 atoms, 10 k-points, 6 steps) to 69 s (60 atoms, 6 k-points, 8 steps) on 16 vCPUs (AMD EPYC), summing to 4.5 min.", "r²SCAN+rVV10 single point, 6 runs: from 12 s (20 atoms, 36 k-points) to 74 s (40 atoms, 16 k-points, cell with vacuum) on 4 vCPUs, summing to 3.8 min.", "r²SCAN+rVV10 single point, 7 runs (cell with vacuum): from 14 s (40 atoms, 4 k-points) to 56 s (60 atoms, 16 k-points) on 16 vCPUs (AMD EPYC), summing to 3.4 min.", "r²SCAN+rVV10 single point with band energies, 4 runs: from 7 s (20 atoms, 36 k-points, bands at 1 k-point) to 83 s (60 atoms, 16 k-points, bands at 15 k-points, cell with vacuum) on 16 vCPUs (AMD EPYC), summing to 3.8 min.", "r²SCAN+rVV10 single point with band energies (20 atoms, 18 k-points, bands at 1 k-point): 15 s on 4 vCPUs (AMD EPYC).", "HSE06 single point with band energies (20 atoms, 36 k-points, bands at 8 k-points): 38 s on 32 vCPUs (AMD EPYC).", "HSE06 single point, 3 runs (cell with vacuum): from 6.0 min (20 atoms, 8 k-points) to 21 min (40 atoms, 5 k-points) on 16 vCPUs (AMD EPYC), summing to 41 min.", "Together these used 17 vCPU-hours.", "These runs were for 3 cuts of its faces together."]}}